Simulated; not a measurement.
{"step": "MoI* → Mo* + I*", "face": "tetragonal MoSi₂(110)", "about": "Part of a network of reactions for the thermal atomic layer deposition of MoSi2 on itself. The slab was cut from the crystal at rev-vdW-DF2's lattice (a = 3.215, c = 7.867 Å), and is 6.8 Å thick, with its lowest 50% of atoms held and Mo and Si outermost. In rev-vdW-DF2 its surface energy is 8% above that of the lowest face that was tried, (112), at chemical potentials midway between those of the film's equilibria with its two neighbouring solids. In rev-vdW-DF2's tests of this slab with Cl, CO and an adatom, a finer k-mesh than the energies' moved an energy of adsorption by up to 0.005 eV (0.2%), a wider cell (where the site was the same) by 0.007 eV (0.3%), and more held layers by 0.04 eV (2.1%), where the percentages are of those energies' mean size. The film is taken to be this form of the crystal, though it may grow in another, or be amorphous.", "method": "Plane-wave PAW DFT in our DFT code. rev-vdW-DF2 made the structures and vibrations, from starts that learned potentials proposed, and r²SCAN+rVV10, optB88-vdW and RPBE are single points on those structures. optB88-vdW is close kin to rev-vdW-DF2, so their agreement shows little, and RPBE has no dispersion, so it binds large fragments too weakly. A star marks what is adsorbed. Each fragment is alone in its cell on a clean face, where a film that grows is crowded and rough. Energies are electronic, with no zero-point energy unless they say so. The slab is Mo28Si56, with its lowest 42 atoms held, in a cell of 1.25 nm² by 22.5 Å, with a dipole correction. Its k-mesh is 2×2 shifted for structures and 3×3 for energies, which are extrapolated from a Gaussian smearing of 0.2 eV. Each energy had a search for lower electronic states. rev-vdW-DF2's also tested for a magnet, and the other methods have spin only where it found one. Wavenumbers are with the slab held still, so by the reduced mass the stretch of a bond to one of its atoms is too low, by up to about half where that atom is much the lighter. Reactants and products are each at their lowest found, and apart, from runs that aren't among those timed here. Atoms count as bonded within 1.22 times the sum of their covalent radii plus 0.1 Å, and hollows of different stacking aren't told apart.", "search": "The learned potential PET-MAD began 18 scans and 40 guesses with the bonds half made, and refined the lowest, which it also tried at 24 other places. Another learned potential climbed from 32 copies of the lowest tops. DFT tried 4 of the lowest paths, and a lower one may exist. Moves between sites and conformers are taken to be faster than the step. One calculator jumped between all these structures, which is the likely cause of any warning on its trajectory's energy.", "known_errors": ["Against 15 barriers of small molecules on Ru, Rh, Ir and NiAl, derived from measurements (three are those of functionals that match molecular beams, one of them RPBE), the mean absolute error was 0.41 eV (46% of the mean size) in rev-vdW-DF2, 0.50 (55%) in r²SCAN+rVV10, 0.35 (39%) in optB88-vdW and 0.16 (18%) in RPBE. On average rev-vdW-DF2 put the 7 from the gas 0.56 eV (77%) too low, the 5 splittings on the surface 0.29 eV (31%) too low and the 3 recombinations 0.28 eV (22%) too high. In rev-vdW-DF2, 29 differences between them of over 0.2 eV (0.87 on average) were 58% off, and 86% had the right sign. So rev-vdW-DF2 missed our pass mark (0.2 eV and 25%, with differences under 50% off and 85% right in sign). RPBE met it. Trends between faces are barely tested. No measured case had a halogen, a precursor or a large ligand, or was on Mo or a silicide.", "In all 26 whole reactions that were checked against tabulated enthalpies (of metal halides, carbonyls and RuO₄), all four methods put the way from the gaseous precursor to the film too far uphill, by a mean 1.6 to 1.9 eV a molecule (47% to 57% of the mean size). Their spread doesn't show this error, and how it's shared among the steps is unknown.", "A random 162 steps were searched again on PET-MAD alone, about three times as hard and from another seed. In rev-vdW-DF2 its top was over 0.1 eV lower (about 14% of a typical barrier) in 24, and that much higher in 11. Only 10 of the lower ones were converged saddles that lead to the products, and those were at most 0.5 eV lower.", "As a test of the program alone, VASP made r²SCAN+rVV10 single points on the same structures for 1099 steps of smaller fragments without spin. Its barriers differed from our DFT code's by a mean 0.004 eV (0.6% of their mean size), and by at most 0.03."], "outcome": "The top is a saddle that was converged on DFT's forces, with a negative curvature along its mode. DFT relaxations from its two sides gave the structures before and after it. Those could stop at 0.05 eV/Å, so either may be a shelf and no true minimum.", "top_above_the_reactants_eV": {"rev-vdW-DF2": 0.71, "r²SCAN+rVV10": 0.86, "optB88-vdW": 0.69, "RPBE": 0.7, "range": "0.17 eV, 23% of their mean size (0.17 eV without RPBE)"}, "reaction_energy_eV": {"rev-vdW-DF2": 0.58, "r²SCAN+rVV10": 0.72, "optB88-vdW": 0.55, "RPBE": 0.57, "range": "0.17 eV, 28% of their mean size (0.17 eV without RPBE)", "signs": "agree"}, "rates": {"about": "By transition-state theory, at kT/h over the highest in free energy of the top and the two sides, with no tunnelling, diffusion or count of equivalent paths. Where two fragments meet, a constant is per site, and is to be multiplied by both coverages. The adsorbate's atoms vibrate harmonically on a rigid slab, with imaginary modes and those under 50 cm⁻¹ raised to that, which understates the entropy of what is loosely bound.", "°C": [200, 300, 400], "forward": {"rev-vdW-DF2_zero_point_change_to_the_top_eV": -0.01, "rev-vdW-DF2_prefactor_over_the_top_at_300_°C_per_s": "4.7e+12", "log10_rate_constant_per_s": {"rev-vdW-DF2": [5.2, 6.5, 7.4], "r²SCAN+rVV10": [3.6, 5.2, 6.3], "optB88-vdW": [5.4, 6.7, 7.6], "RPBE": [5.3, 6.6, 7.5], "range": [1.8, 1.5, 1.3], "range_without_RPBE": [1.8, 1.5, 1.3]}}, "backward": {"rev-vdW-DF2_zero_point_change_to_the_top_eV": -0.01, "rev-vdW-DF2_prefactor_over_the_top_at_300_°C_per_s": "3.7e+12", "log10_rate_constant_per_s": {"rev-vdW-DF2": [11.3, 11.5, 11.7], "r²SCAN+rVV10": [11.1, 11.4, 11.6], "optB88-vdW": [11.1, 11.4, 11.5], "RPBE": [11.2, 11.5, 11.7], "range": [0.2, 0.1, 0.2], "range_without_RPBE": [0.2, 0.1, 0.2]}}}, "in_rev-vdW-DF2": {"apart": {"MoI*": "Mo to 2 Mo and 2 Si; I to 1 Mo", "Mo*": "Mo to 2 Mo and 2 Si", "I*": "I to 1 Mo"}, "along_the_path": {"before": {"eV_against_the_top_on_the_structures_mesh": -0.61, "parting_Mo1–I2_Å": 2.64, "bonded": "Mo to 1 Mo and 3 Si"}, "top": {"eV_against_the_top_on_the_structures_mesh": 0.0, "parting_Mo1–I2_Å": 3.88, "bonded": "Mo to 1 Mo and 3 Si; I to 1 Mo and 1 Si"}, "after": {"eV_against_the_top_on_the_structures_mesh": -0.09, "parting_Mo1–I2_Å": 5.26, "bonded": "Mo to 2 Mo and 2 Si; I to 1 Mo"}}, "at_the_top": {"bonds_to_the_slab_Å": {"Mo1–Si(s)": [2.34, 2.64, 2.81], "Mo1–Mo(s)": [2.34], "I2–Mo(s)": [2.95], "I2–Si(s)": [3.06]}, "bader_charge_e": -0.39, "bader_charges_e": {"Mo1": 0.05, "I2": -0.44}, "work_function_eV": {"clean": 4.45, "with_it": 4.51}, "d_band_centre_of_the_bonded_atoms_when_clean_eV": -0.11, "largest_move_of_a_slab_atom_Å": 0.34, "wavenumbers_cm-1": "34i 36 47 96 156 241", "structure_Å": "Mo1 0.00 0.00 1.68; I2 3.74 0.07 2.70; Si(s) -2.04 -0.91 0.28; Si(s) 2.23 0.64 0.09; Si(s) -0.29 1.41 -0.16; Mo(s) 0.60 -1.39 -0.10; Mo(s) 4.83 0.12 -0.04"}}, "run_times": ["a search for a fragment's poses with the learned potential PET-MAD (86 atoms): 143 s on 16 vCPUs (AMD EPYC).", "a search for a step's saddles with the learned potential PET-MAD (86 atoms): 708 s on 16 vCPUs (AMD EPYC).", "rev-vdW-DF2 search for a saddle and its ends in our DFT code, with the learned potential PET-MAD choosing the steps, 2 runs (86 atoms): 407 to 1,524 s each on 16 vCPUs (AMD EPYC).", "rev-vdW-DF2 relaxation of a slab in our DFT code (84 atoms): 23 s on 16 vCPUs (AMD EPYC).", "rev-vdW-DF2 single point on a slab in our DFT code, with a search for lower electronic states, 3 runs (84 to 86 atoms): 35 to 462 s each on 16 vCPUs (AMD EPYC, Intel Xeon).", "r²SCAN+rVV10 single point on a slab in our DFT code, with a search for lower electronic states, 2 runs (84 to 86 atoms): 120 to 251 s each on 16 vCPUs (AMD EPYC, Intel Xeon).", "optB88-vdW single point on a slab in our DFT code, with a search for lower electronic states, 2 runs (84 to 86 atoms): 55 to 63 s each on 16 vCPUs (AMD EPYC, Intel Xeon).", "RPBE single point on a slab in our DFT code, with a search for lower electronic states, 2 runs (84 to 86 atoms): 30 to 101 s each on 16 vCPUs (AMD EPYC, Intel Xeon).", "searches for saddles and their ends with a learned potential, and not DFT (86 atoms): 12 s on one shared H100.", "rev-vdW-DF2 force constants of an adsorbate by finite differences in our DFT code (86 atoms): 371 s on 16 vCPUs (Intel Xeon)."]}